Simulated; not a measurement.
{"formula": "Ga4SnSe7", "space_group": "Pc", "property": "band gap under pressure", "method": {"name": "r²SCAN+rVV10, from cells of slightly less and more volume with the shape and atoms relaxed, at 0 K", "program": "dft", "known_error": "In our tests of r²SCAN on nine mostly stiff crystals without moments, the gap's dE/d ln V was on average 1.0 eV from the measured one and its dE/dP 7 meV per GPa, though a soft crystal's error per GPa can be many times that."}, "notes": ["The slopes leave out spin–orbit coupling, which can change them.", "The remaining notes are on the crystal's structure and ground state.", "The gap in r²SCAN+rVV10 is typically 20 to 30% too narrow, by our tests."], "structure": {"cell": {"a": 7.592, "b": 6.676, "c": 13.044, "beta": 106.78}, "sites": [["Ga", "2a", 0, 0.0614, 0], ["Ga", "2a", 0.2489, 0.4238, 0.5076], ["Ga", "2a", 0.3726, 0.2476, 0.2429], ["Ga", "2a", 0.5031, 0.073, 0.0028], ["Sn", "2a", 0.847, 0.3685, 0.1936], ["Se", "2a", 0.0909, 0.0583, 0.194], ["Se", "2a", 0.2115, 0.2444, 0.9232], ["Se", "2a", 0.3727, 0.413, 0.695], ["Se", "2a", 0.487, 0.2683, 0.4393], ["Se", "2a", 0.6096, 0.0537, 0.1965], ["Se", "2a", 0.7293, 0.2676, 0.9535], ["Se", "2a", 0.9539, 0.2745, 0.4344]], "relaxed_in": "r²SCAN+rVV10", "starting_structure": "a measured one from the Crystallography Open Database"}, "values": {"gap_slope_with_pressure_meV_per_GPa": 79.4, "gap_slope_with_log_volume_eV": -2.56, "least_direct_gap_slope_with_log_volume_eV": -2.42, "hydrostatic_bulk_modulus_GPa": 32.3}, "ground_state": {"method": "r²SCAN+rVV10", "program": "dft", "energy_above_hull_meV_per_atom": 0, "band_gap_eV": 2.14, "band_gap_with_spin_orbit_eV": 2.12, "magnetic_order": "none"}, "notes_on_the_results": {"notes": ["With 2% less and more volume (steps of 0.02 in ln V), and the shape and atoms relaxed, the pressure changes by +0.68 and −0.62 GPa, which is a bulk modulus of 32.3 GPa. Each 1% of volume changes a by 0.27%, b by 0.36% and c by 0.31%, and the angles too.", "The r²SCAN+rVV10 gap changes by +52 meV when squeezed and by −50 meV when stretched, so dE/d ln V is −2.56 eV and dE/dP is 79.4 meV per GPa.", "The least direct gap changes by +48 meV when squeezed and by −49 meV when stretched, so its dE/d ln V is −2.42 eV and its dE/dP is 74.8 meV per GPa."]}, "run_times": {"this_property": ["r²SCAN+rVV10 relaxation in a fixed cell, 7 runs (24 atoms, 72 k-points): from 36 s (1 step) to 2.9 min (6 steps) on 16 vCPUs (AMD EPYC), summing to 14 min.", "r²SCAN+rVV10 single point with band energies, 3 runs (24 atoms, 18 k-points, bands at 38 k-points): 29 to 32 s each on 16 vCPUs (AMD EPYC), summing to 92 s.", "Together these used 4.2 vCPU-hours."]}}